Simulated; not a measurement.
{"property": "formation energy and charge levels of a defect in a 2D semiconductor or insulator", "host": "monolayer WTe₂ (2H)", "formula": "WTe2", "defect": "Ni on a site of W", "symbol": "Ni_W", "series": ["Atoms on a site of W, in monolayer WTe₂, with what is put in changing", "Monolayers with Ni on the site of a cation, with the host changing"], "method": "Plane-wave PAW DFT in our DFT code, on a free-standing monolayer that repeats only in its plane, with no symmetry and no vibrations. r²SCAN+rVV10 made 94 rough relaxations in a cell of 36 sites at one k-point, from different sites, remade bonds, random moves and net spins, and from the lowest neutral shapes among 120 relaxations in a learned potential. The search had no starts from the learned potential PET-MAD. In 3,051 other cases its starts gave a neutral form over 0.1 eV (4% of a typical gap) below the other first starts' in 1.0%, and such a form of another defect in 2.4%. That test covered only neutral states. r²SCAN+rVV10 relaxed the lowest few at each charge in the main cell of 108 sites at Γ, and HSE06, which has no dispersion here, relaxed the lowest few of those, and each charge's shape at the next. r²SCAN+rVV10 also tried HSE06's lowest. rev-vdW-DF2 relaxed only r²SCAN+rVV10's lowest, or failing that HSE06's. Each of these three functionals has its own lattice, which is held. Forces were brought under 0.025 eV/Å. The charges from −2 to +2 were tried. The screened hybrid is a single point on HSE06's structure. It is r²SCAN with a share of exact exchange that follows the sheet's calculated screening, from 5% at short range to 100% at long range. Spin–orbit coupling is only in the values that name it, which are single points with any moment along the normal. Each listed charge's lowest state in the main cell was tested by our DFT code's search for lower electronic states. A charged cell is corrected to a lone defect by our own form of the dielectric-slab correction (after Komsa and others, Phys. Rev. X 4, 031044), with r²SCAN+rVV10's static polarisabilities and the far atoms' potentials.", "lab_check_and_known_error": "This kind missed its lab check for levels, sites and ionisation energies, and passed it for the type of doping. The levels were measured by tunnelling in Mo and W dichalcogenides on substrates, while these sheets are free, and are themselves uncertain by 0.1 to 0.35 eV. With spin–orbit shifts added, HSE06's one-electron levels missed 21 measured depths by 0.30 eV on average (14% of the gap, against a mark of 10%), mostly by being shallower, and ordered 87% of clearly different pairs rightly. Its charge transition levels missed 12 by 0.29 eV (15%), the screened hybrid's by 0.27 (14%), and both ordered only 55% rightly. HSE06 had the measured type of doping in 24 of 26 cases, and the site, shape or spin in 10 of 14, some of them measured on thicker crystals, and two hosts' ionisation energies missed by 3% on average. Before doubtful measurements were set aside those were 25 of 29, 10 of 15 and, for three hosts, 6%. No formation energy was checked against a measurement. In r²SCAN+rVV10, and mostly in Mo and W dichalcogenides, a cell about twice as large moved formation energies and levels by 0.02 eV on average (under 1% of the mean energy or gap), though a shallow carrier's can move by 0.2. In that functional VASP repeated 49 formation energies to 0.02 eV on average (0.7% of their mean size), and 99 levels to under 0.01 eV (0.3% of the gap). In 59 cases from across this kind, a search with three times the starts found an HSE06 state that was over 0.1 eV lower (4% of a typical gap) at 10 of 195 charges, by up to 0.85 eV, though at none in a Mo or W dichalcogenide.", "definitions": "A defect counts as named while its guests stay near their sites and no other atom leaves its own by most of a bond. Other defects of the same atoms, such as swaps, weren't searched in full. Charge transition levels are thermodynamic, between the lowest shapes and spins found at each charge, and include the weakly screened energy of charging a sheet in vacuum. Of the band gaps, only the screened hybrid's and G₀W₀'s have that energy too, so a level just beyond another method's edge (a negative depth) can be inside a free sheet's gap. The screened hybrid's depths can be a few tenths of an eV too large, as its gap is mostly wider than G₀W₀'s and lacks spin–orbit coupling. A substrate or a dielectric would narrow the gap, and make donors and acceptors shallower. A carrier spreads over the cell if its mean weight on the outer half of the atoms is over 60% of that on all. A charge that is only such a carrier isn't counted, and a method that doesn't hold a charge has no value for its levels. A defect that is positive at mid-gap acts as a donor, and one that is negative as an acceptor, while a neutral one may still be a deep trap. There two charges are given where a level lies within 0.1 eV, and a neutral defect's spread carrier counts as given up. The screening length is 2π times the in-plane polarisability. One-electron levels are Kohn–Sham eigenvalues above that method's valence band, aligned by the far atoms with no charge correction. They're among the ten bands on either side of the last filled one, less those that spread over the cell. Without spin or spin–orbit coupling each holds two electrons. HSE06's solid reservoirs have r²SCAN+rVV10's cells, which are scaled to its own minimum unless they hold layers, chains or molecules. In a limit that is rich in one of the host's elements, the monolayer sets the other's, and no further compound is considered. A method in which the monolayer is unstable against its elements has no such limits. Heights count from the bent sheet, and nearest atoms are in Å from the defect's middle, with z along the normal. Moments are Hirshfeld's. A small v is a vacancy.", "notes": ["This semiconducting 2H form of WTe₂ is metastable. In r²SCAN+rVV10 the 1T′ monolayer is 0.12 eV lower for each formula unit.", "The functionals differ over magnetic metals, and HSE06 suits them least, so formation energies from metallic Ni are less sure, though the levels don't rest on that. In HSE06, r²SCAN+rVV10 and rev-vdW-DF2 that metal has 0.9, 0.7 and 0.6 μB, and a cohesion of 3.4, 4.8 and 4.9 eV an atom.", "Ni_W(+1) is counted, in r²SCAN+rVV10 and the runs that start from it, with a net spin of 1 μB.", "Ni_W(+1) has another spin within 0.05 eV in HSE06, so its spin is undecided.", "Ni_W(0) has another spin within 0.05 eV in HSE06, so its spin is undecided.", "Ni_W(0) ended with other moments in r²SCAN+rVV10 with spin–orbit coupling than it started with.", "Ni_W(-1) has another spin within 0.05 eV in HSE06, so its spin is undecided.", "Ni_W(-1) has opposed moments in HSE06, which favours them, so it may be a broken-symmetry stand-in for the true spin state. Its largest moment is 0.5 μB there, and 0.4 in r²SCAN+rVV10.", "Ni_W(-2) has another spin within 0.05 eV in HSE06, so its spin is undecided.", "In HSE06 the level to the charge +2 lies well inside the valence band, and isn't listed.", "In the screened hybrid the charge -2 is stable over less than 0.15 eV, which is within the method's error."], "host_values": {"lattice_constants_Å": {"HSE06": [3.52], "r²SCAN+rVV10": [3.538], "rev-vdW-DF2": [3.541]}, "bonds_in_HSE06_Å": {"W–Te": [2.71]}, "band_gap_eV": {"HSE06": 1.53, "screened hybrid": 1.9, "r²SCAN+rVV10": 1.18, "rev-vdW-DF2": 1.1, "r²SCAN+rVV10 with spin–orbit coupling": 0.86, "G₀W₀ from r²SCAN, on HSE06's structure": 1.71}, "valence_band_from_the_vacuum_eV": {"HSE06": -5.0, "screened hybrid": -5.2, "r²SCAN+rVV10": -4.88, "rev-vdW-DF2": -4.9, "r²SCAN+rVV10 with spin–orbit coupling": -4.59}, "static_screening_length_in_r²SCAN+rVV10_Å": 61.4, "carriers_trapped_by_the_perfect_sheet": {"about": "In the same cells and methods, the sheet with no defect was searched for a pair of holes or of electrons that traps itself, from joined atoms and broken bonds, and in HSE06 for a single carrier, from a few distortions. A positive depth means that they are lower trapped than in the band, and a negative one that the state is metastable. No barrier to trapping was calculated, and none of this was checked against a measurement.", "states": [{"carriers": "an electron", "structure_in_HSE06": "No bond is made or broken. The largest moment is 0.49 μB, on W.", "transition": "(0/-1)", "below_the_conduction_band_eV": {"HSE06": -0.28, "screened hybrid": -0.08}}]}, "formation_energy_eV_per_formula_unit": {"HSE06": -0.39, "r²SCAN+rVV10": 0.01, "rev-vdW-DF2": 0.06}}, "formation_energy_when_neutral_eV": {"from fcc Ni and bcc W": {"HSE06": 1.94, "r²SCAN+rVV10": 1.71, "rev-vdW-DF2": 1.64}, "on the two limits": "They are lower bounds, since a guest's own compounds with the host's elements may form first, which can raise them by several eV.", "W-rich, with Ni from fcc Ni": {"HSE06": 1.94}, "Te-rich, with Ni from fcc Ni": {"HSE06": 1.55}}, "charge_with_the_Fermi_level_at_mid_gap": {"HSE06": "0", "screened hybrid": "0", "r²SCAN+rVV10": "0", "rev-vdW-DF2": "0"}, "charges_stable_within_the_gap": {"HSE06": [1, 0, -1], "screened hybrid": [1, 0, -1, -2]}, "charge_transition_levels": [{"transition": "(+1/0)", "caution": "Some of these results are doubtful; see the notes after them.", "from_the_vacuum_eV": {"HSE06": -4.67, "screened hybrid": -4.65, "r²SCAN+rVV10": -4.69, "rev-vdW-DF2": -4.77, "r²SCAN+rVV10 with spin–orbit coupling": -4.65}, "above_the_valence_band_eV": {"HSE06": 0.33, "screened hybrid": 0.55, "r²SCAN+rVV10": 0.19, "rev-vdW-DF2": 0.13, "r²SCAN+rVV10 with spin–orbit coupling": -0.06}, "below_the_conduction_band_eV": {"HSE06": 1.2, "screened hybrid": 1.35, "r²SCAN+rVV10": 0.99, "rev-vdW-DF2": 0.97, "r²SCAN+rVV10 with spin–orbit coupling": 0.92}, "notes_on_the_results": {"caution": ["At the charge +1, r²SCAN+rVV10 has another shape or spin than HSE06, and rev-vdW-DF2 starts from that."]}}, {"transition": "(0/-1)", "from_the_vacuum_eV": {"HSE06": -4.05, "screened hybrid": -4.03, "r²SCAN+rVV10": -4.06, "rev-vdW-DF2": -4.1, "r²SCAN+rVV10 with spin–orbit coupling": -3.99}, "above_the_valence_band_eV": {"HSE06": 0.95, "screened hybrid": 1.17, "r²SCAN+rVV10": 0.82, "rev-vdW-DF2": 0.79, "r²SCAN+rVV10 with spin–orbit coupling": 0.6}, "below_the_conduction_band_eV": {"HSE06": 0.58, "screened hybrid": 0.73, "r²SCAN+rVV10": 0.36, "rev-vdW-DF2": 0.3, "r²SCAN+rVV10 with spin–orbit coupling": 0.26}}, {"transition": "(-1/-2)", "from_the_vacuum_eV": {"HSE06": -3.42, "screened hybrid": -3.45, "r²SCAN+rVV10": -3.47, "rev-vdW-DF2": -3.55, "r²SCAN+rVV10 with spin–orbit coupling": -3.44}, "above_the_valence_band_eV": {"HSE06": 1.58, "screened hybrid": 1.75, "r²SCAN+rVV10": 1.41, "rev-vdW-DF2": 1.35, "r²SCAN+rVV10 with spin–orbit coupling": 1.15}, "below_the_conduction_band_eV": {"HSE06": -0.05, "screened hybrid": 0.15, "r²SCAN+rVV10": -0.23, "rev-vdW-DF2": -0.25, "r²SCAN+rVV10 with spin–orbit coupling": -0.3}}], "agreement_of_the_methods": "HSE06, r²SCAN+rVV10 and rev-vdW-DF2 agree on the sign of the formation energy from the elements, and span 0.30 eV, or 15% of the largest. HSE06, screened hybrid, r²SCAN+rVV10 and rev-vdW-DF2 agree on its charge at mid-gap. From the vacuum, the 4 functionals' (+1/0) levels span 0.12 eV, or 8% of HSE06's gap. From the vacuum, the 4 functionals' (0/-1) levels span 0.07 eV, or 5% of HSE06's gap. From the vacuum, the 4 functionals' (-1/-2) levels span 0.13 eV, or 9% of HSE06's gap.", "states": [{"charge": 1, "method": "HSE06", "net_spin_μB": 3, "structure": "One Ni lies on a site of W, with 6 Te at 2.58 Å.", "largest_moments_μB": ["W 0.38", "W 0.38", "W 0.38", "W 0.38", "W 0.38", "W 0.38", "Ni 0.16"], "Bader_charges_e": ["Ni +0.00"], "one_electron_levels_in_the_gap_eV": {"HSE06": ["0.15 (×2): up, filled, 66% on W, 31% on Te", "1.22: up, empty, 75% on W, 25% on Te", "1.30 (×2): up, empty, 68% on Te, 22% on Ni, 10% on W", "1.52 (×2): up, empty, 57% on W, 42% on Te", "0.82: down, empty, 70% on W, 27% on Te", "0.96 (×2): down, empty, 63% on W, 33% on Te", "1.41 (×2): down, empty, 66% on Te, 24% on Ni, 10% on W"], "r²SCAN+rVV10 with spin–orbit coupling": ["0.00: filled", "0.24: empty", "0.31: empty", "0.39: empty", "0.69 (×2): empty", "0.71: empty", "0.75: empty"]}, "charge_correction_eV": 0.66, "nearest_atoms": ["Ni 0.00 0.00 0.00", "Te 0.00 2.01 -1.61", "Te 1.74 -1.01 -1.61", "Te -1.74 -1.01 -1.61", "Te 0.00 2.02 1.61", "Te 1.74 -1.01 1.61", "Te -1.75 -1.01 1.61", "W 1.84 -3.21 0.00", "W -1.84 -3.21 0.00", "W 3.70 0.01 0.00", "W -1.86 3.20 0.00", "W 1.86 3.20 0.00", "W -3.70 0.01 0.00"], "next_states_found": [{"higher_by_eV": {"HSE06": 0.02}, "net_spin_μB": 1, "structure": "One Ni lies on a site of W, with 6 Te at 2.57 Å. Its moments are opposed (a broken-symmetry state), so this isn't a true gap between multiplets."}]}, {"charge": 0, "method": "HSE06", "net_spin_μB": 2, "structure": "One Ni lies 0.09 Å sideways from a site of W, with 6 Te at 2.55 (×2) and 2.58 (×4) Å.", "largest_moments_μB": ["W 0.43", "W 0.43", "W 0.37", "W 0.37", "Ni 0.14", "W 0.10", "W 0.10"], "Bader_charges_e": ["Ni +0.01"], "one_electron_levels_in_the_gap_eV": {"HSE06": ["0.04: up, filled, 67% on W, 30% on Te", "0.25: up, filled, 63% on W, 33% on Te, 5% on Ni", "0.32: up, filled, 66% on W, 31% on Te", "1.27: up, empty, 70% on W, 29% on Te", "1.42 (×2): up, empty, 68% on Te, 22% on Ni, 11% on W", "1.52: up, empty, 56% on W, 43% on Te", "0.30: down, filled, 67% on W, 30% on Te", "0.94: down, empty, 67% on W, 29% on Te", "1.10: down, empty, 61% on W, 34% on Te, 5% on Ni", "1.51 (×2): down, empty, 66% on Te, 24% on Ni, 11% on W"], "r²SCAN+rVV10 with spin–orbit coupling": ["0.13 (×2): filled", "0.39 (×2): empty", "0.77 (×2): empty", "0.81 (×2): empty"]}, "nearest_atoms": ["Ni 0.00 0.00 0.00", "Te 0.10 2.03 -1.59", "Te 0.10 2.03 1.59", "Te 1.81 -0.92 1.59", "Te 1.81 -0.92 -1.59", "Te -1.70 -0.98 1.63", "Te -1.70 -0.98 -1.63", "W -1.81 -3.16 0.00", "W -3.64 0.02 0.00", "W 2.02 3.18 0.00", "W 3.76 0.16 0.00", "W 1.94 -3.14 0.00", "W -1.75 3.26 0.00"], "next_states_found": [{"higher_by_eV": {"HSE06": 0.02}, "net_spin_μB": 0, "structure": "One Ni lies 0.10 Å sideways from a site of W, with 6 Te at 2.55 (×2) and 2.58 (×4) Å. Of the host's atoms, these have drawn together: Te–Te from 3.59 to 3.17 Å. Its moments are opposed (a broken-symmetry state), so this isn't a true gap between multiplets."}, {"higher_by_eV": {"HSE06": 0.04}, "net_spin_μB": 2, "structure": "One Ni lies 0.28 Å along the normal and 0.68 Å sideways from a site of W, with 5 Te at 2.48 (×2), 2.50 (×2) and 2.66 Å and 2 W at 3.05 Å. From it, that site's other neighbours are 1 Te at 3.79 Å."}]}, {"charge": -1, "method": "HSE06", "net_spin_μB": 1, "structure": "One Ni lies on a site of W, with 6 Te at 2.57 Å. Of the host's atoms, these have drawn together: Te–Te from 3.59 to 3.15 Å.", "largest_moments_μB": ["W 0.51", "W 0.50", "W -0.35", "W -0.30", "W 0.28", "W 0.22", "W 0.10"], "Bader_charges_e": ["Ni +0.01"], "one_electron_levels_in_the_gap_eV": {"HSE06": ["0.21: up, filled, 65% on W, 31% on Te", "0.38 (×2): up, filled, 66% on W, 30% on Te", "1.33: up, empty, 59% on W, 38% on Te", "0.38 (×2): down, filled, 65% on W, 31% on Te", "1.21: down, empty, 63% on W, 34% on Te"], "r²SCAN+rVV10 with spin–orbit coupling": ["0.01: filled", "0.13 (×2): filled", "0.22: filled", "0.31: filled", "0.57: empty", "0.83: empty"]}, "charge_correction_eV": 0.64, "nearest_atoms": ["Ni 0.00 0.00 0.00", "Te 0.00 2.02 1.58", "Te 0.00 2.02 -1.58", "Te 1.75 -0.96 1.61", "Te 1.75 -0.96 -1.61", "Te -1.75 -0.96 1.61", "Te -1.75 -0.96 -1.61", "W 3.68 0.10 0.00", "W -3.68 0.08 0.00", "W -1.95 -3.15 0.00", "W 1.95 -3.14 0.00", "W 1.91 3.22 0.00", "W -1.89 3.23 0.00"], "next_states_found": [{"higher_by_eV": {"HSE06": 0.02}, "net_spin_μB": 1, "structure": "One Ni lies 0.29 Å along the normal and 0.74 Å sideways from a site of W, with 5 Te at 2.48 (×3), 2.49 and 2.66 Å and 2 W at 3.00 and 3.04 Å. From it, that site's other neighbours are 1 Te at 3.79 Å."}, {"higher_by_eV": {"HSE06": 0.05}, "net_spin_μB": 3, "structure": "One Ni lies 0.28 Å along the normal and 0.70 Å sideways from a site of W, with 5 Te at 2.48 (×2), 2.50 (×2) and 2.74 Å and 2 W at 3.03 Å. From it, that site's other neighbours are 1 Te at 3.82 Å."}]}, {"charge": -2, "method": "HSE06", "net_spin_μB": 0, "structure": "One Ni lies 0.29 Å along the normal and 0.78 Å sideways from a site of W, with 5 Te at 2.47 (×4) and 2.65 Å and 2 W at 3.00 Å. From it, that site's other neighbours are 1 Te at 3.80 Å.", "Bader_charges_e": ["Ni -0.01"], "one_electron_levels_in_the_gap_eV": {"HSE06": ["0.39: filled, 67% on W, 31% on Te", "0.44: filled, 77% on Te, 21% on W", "0.53: filled, 65% on W, 30% on Te, 5% on Ni", "1.37: empty, 44% on Te, 43% on W, 13% on Ni"], "r²SCAN+rVV10 with spin–orbit coupling": ["0.15 (×2): filled", "0.20 (×2): filled", "0.28 (×2): filled", "0.78 (×2): empty"]}, "charge_correction_eV": 2.68, "nearest_atoms": ["Ni 0.00 0.00 0.32", "Te -2.12 -1.22 1.33", "Te -0.73 1.52 -1.49", "Te 0.95 -1.39 -1.50", "Te 1.18 -1.52 1.87", "Te -0.73 1.78 1.87", "Te -2.57 -1.49 -2.05", "W 2.95 -0.47 0.12", "W 1.07 2.79 0.12", "W -2.40 -3.52 -0.13", "W -4.25 -0.31 -0.13", "Te 2.83 1.64 1.87", "W 1.08 -3.63 0.04", "W -2.60 2.75 0.04", "Te 2.78 1.61 -1.65"], "next_states_found": [{"higher_by_eV": {"HSE06": 0.03}, "net_spin_μB": 2, "structure": "One Ni lies 0.29 Å along the normal and 0.75 Å sideways from a site of W, with 5 Te at 2.48 (×4) and 2.71 Å and 2 W at 2.99 and 3.02 Å. From it, that site's other neighbours are 1 Te at 3.83 Å."}, {"higher_by_eV": {"HSE06": 0.14}, "net_spin_μB": 0, "structure": "One Ni lies on a site of W, with 6 Te at 2.56 Å. Of the host's atoms, these have drawn together: Te–Te from 3.59 to 3.17 Å (×3)."}]}], "lowest_neutral_shapes_of_the_search": [{"method": "r²SCAN+rVV10, roughly, in the small cell", "above_the_lowest_eV": 0.0, "net_spin_μB": 2, "structure": "One Ni lies 0.06 Å sideways from a site of W, with 6 Te at 2.57 (×2) and 2.59 (×4) Å."}, {"method": "r²SCAN+rVV10, roughly, in the small cell", "above_the_lowest_eV": 0.08, "net_spin_μB": 2, "structure": "One Ni lies 0.26 Å along the normal and 0.69 Å sideways from a site of W, with 5 Te at 2.49 (×2), 2.53 (×2) and 2.66 Å and 2 W at 3.06 Å. From it, that site's other neighbours are 1 Te at 3.73 Å."}, {"method": "r²SCAN+rVV10, roughly, in the small cell", "above_the_lowest_eV": 0.09, "net_spin_μB": 2, "structure": "One Ni lies 0.18 Å along the normal and 0.58 Å sideways from a site of W, with 5 Te at 2.50 (×2), 2.52 (×2) and 2.71 Å and 2 W at 3.07 and 3.19 Å. From it, that site's other neighbours are 1 Te at 3.42 Å."}, {"method": "r²SCAN+rVV10, roughly, in the small cell", "above_the_lowest_eV": 0.13, "net_spin_μB": 2, "structure": "One Ni lies 0.28 Å sideways from a site of W, with 6 Te at 2.62 (×2) and 2.66 (×4) Å and 2 W at 3.33 Å."}], "run_times": ["r²SCAN+rVV10 single point in our DFT code (36 atoms): 15 s on 4 vCPUs (AMD EPYC).", "r²SCAN+rVV10 rough relaxations of the search, up to eight in turn, in our DFT code, 22 runs (36 atoms): 75 to 2,818 s each on 4 vCPUs (AMD EPYC 9755).", "relaxations with a learned potential, and not DFT (36 atoms): 4 s on one shared H100.", "r²SCAN+rVV10 single point in our DFT code, 7 runs (108 atoms): 45 to 364 s each on 16 vCPUs (AMD EPYC, AMD EPYC 9755).", "r²SCAN+rVV10 relaxation in our DFT code, 24 runs (108 atoms): 235 to 2,223 s each on 16 vCPUs (AMD EPYC 9755, AMD EPYC 9845).", "HSE06 single point in our DFT code (108 atoms): 13 s on one H100.", "HSE06 relaxation in our DFT code, 25 runs (108 atoms): 14 to 59 s each on one H100.", "HSE06 search for a lower electronic state in our DFT code, 7 runs (108 atoms): 94 to 144 s each on one H100.", "r²SCAN+rVV10 search for a lower electronic state in our DFT code, 8 runs (108 atoms): 1,130 to 2,562 s each on 16 vCPUs (AMD EPYC 9755).", "screened hybrid single point in our DFT code (108 atoms): 33 s on one H200.", "screened hybrid single point with a search for a lower electronic state in our DFT code, 5 runs (108 atoms): 59 to 171 s each on one H100.", "rev-vdW-DF2 single point in our DFT code (108 atoms): 26 s on 16 vCPUs (AMD EPYC).", "rev-vdW-DF2 relaxation with a search for a lower electronic state in our DFT code, 5 runs (108 atoms): 159 to 678 s each on 16 vCPUs (AMD EPYC 9755).", "r²SCAN+rVV10 spin–orbit single point in our DFT code (108 atoms): 17 s on one H200.", "r²SCAN+rVV10 spin–orbit single point with a search for a lower electronic state in our DFT code, 5 runs (108 atoms): 30 to 202 s each on one H100."]}